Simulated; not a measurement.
{"material": "amorphous SiO₂/largely crystalline HfO₂ with an oxide layer of Sn, at 10.9×10¹⁴ cations/cm²", "family": "thinner and thicker dipole layers between amorphous silica and largely crystalline hafnia", "design": {"dopant": "Sn", "codopant": null, "share": 50, "cations": 12}, "added_cations_1e14_per_cm2": {"Sn": 10.88}, "method": "Learned potentials made this structure. NEP89 quenched the two films, and PET-MAD relaxed them, and then, with every mass set to 25 u, melted the middle of the stack at 5000 K, held it at 3200 K for 4.5 ps, cooled it to 1400 K in 9 ps and then to 100 K, and relaxed it. r²SCAN at 500 eV (PAW, Γ point, dipole correction) then relaxed it for up to 12 steps, towards 0.12 eV/Å. Atoms tagged 0 stayed where the potentials put them, and those tagged 2 moved as one body. The undoped stacks' and crystalline oxides' values were calculated beforehand in the DFT code, with the same PAW files. A threshold shift is the vacuum step of a blank, which is the same stack with a layer of HfO₂, less this stack's. The blank's layer has as many cations as this one. What HSE06 adds to the blank is taken from a blank with eight. No cell was tested for whether bonds still join the silica to the hafnia.", "check_against_measurements": "At this dose the method failed its check. With La, Al and Y, mean shifts from the blank were 0.37 V off, where predicting no shift gives 0.29, though the three came out in the measured order. From the stack with no layer, which wasn't the check's zero, they were 0.20 V off. The measured values were interpolated or scaled from other doses, and the other elements and quantities are unchecked at this one. No measured shift was compared for Sn.", "limits": "There is no silicon channel, gate metal or fixed charge, and the layer was put at the interface by hand. The potentials have no explicit long-range electrostatics. PET-MAD's energies favour large dipoles more than r²SCAN's do, so it probably exaggerates differences between layers. The slab's free faces can set its gap. The melt's height is fixed by an assumed volume for each oxide, which the added thickness mostly repeats.", "note": "This is one small glass. Its step scatters from glass to glass by 0.6 to 1.2 V, depending on the layer, so only the mean of many is a prediction. A state's shares are as the DFT code divides it among the atoms, and another division would give other shares.", "zero_of_the_shifts": "The blank only adds HfO₂ to HfO₂, which should shift nothing, yet its vacuum step lies 0.41 ± 0.05 V from that of the stack with no layer, for an unknown cause. So the zero of these shifts is unsure by about that much, and those from the blank were mostly more negative than the measured ones.", "threshold_shift_of_all_cells_V": {"mean": 0.073, "standard_error": 0.07, "cells": 122, "mean_from_the_stack_with_no_layer": 0.473}, "r2SCAN": {"vacuum_step_hafnia_less_silica_eV": -1.002, "slab_gap_eV": 2.133, "highest_filled_state_shares": {"O": 0.95, "Si": 0.0, "Hf": 0.03, "Sn": 0.02}, "lowest_empty_state_shares": {"O": 0.59, "Si": 0.02, "Hf": 0.02, "Sn": 0.38}, "threshold_shift_V": -0.937, "largest_force_left_eV_per_angstrom": 0.297, "dopants": {"Sn": {"effective_coordination_number": 5.07, "oxygen_bond_angstrom": 2.041, "share_of_its_oxygens_on_Si": 0.32, "share_of_its_oxygens_on_Hf": 0.46}}, "Si_O_Si_bridges": 41, "oxygens_on_one_Si": 14, "O_O_bonds": 0}, "structure_from_the_learned_potentials": {"cell_angstrom": [10.5, 10.5, 31.0], "elements": "O O Si O O O O Si O O O Si O O O Si O Si Si O O O O O O O Si O Si Si O O O Si O O Si O Si O Si O O O O Si O O Si O Si O O O O Si O O Si O O Si Si O O Si Si O Si Si O O O Hf O Hf O Hf Hf Hf Hf Hf O O O O O Hf O O O O O O O Hf O Hf O Hf O Hf O O Hf O Hf O Hf O O O Hf O O O O Hf O O O O O Hf O Hf Hf O O O Hf O Hf O O O O Hf O Hf O O O O O Sn Sn O O O O O O O O Sn Sn O Sn Sn O Sn O O O O Sn O Sn Sn O O O O Sn O O O O Sn", "tags": "011101100111100111110100110110010101000001100110000011000111101100001101111222121222221211121211222122211122121111222122121211211211111122222121111111111111111111111111111111111111", "positions_angstrom": [[8.967, 6.445, 8.44], [7.039, 9.231, 15.368], [1.703, 3.087, 11.921], [4.794, 6.779, 10.074], [9.405, 0.626, 8.327], [8.449, 3.121, 12.053], [9.486, 5.032, 10.669], [9.169, 3.607, 6.572], [5.308, 5.463, 5.613], [5.17, 0.871, 11.746], [8.371, 6.262, 12.92], [7.283, 6.443, 11.74], [3.648, 5.97, 12.476], [7.286, 8.563, 8.204], [1.901, 3.538, 7.854], [7.516, 8.402, 16.74], [6.445, 2.569, 10.281], [2.036, 4.342, 9.213], [8.792, 0.038, 9.699], [2.664, 9.748, 10.008], [4.008, 9.13, 7.693], [3.628, 4.674, 9.381], [6.119, 5.39, 8.045], [0.86, 5.498, 9.114], [7.156, 0.13, 9.917], [1.739, 9.075, 14.559], [3.455, 10.267, 8.689], [8.599, 0.989, 13.398], [2.584, 9.448, 11.595], [6.698, 5.622, 6.494], [3.082, 10.198, 5.531], [9.452, 0.881, 10.89], [2.336, 0.606, 7.865], [0.664, 8.422, 13.514], [7.866, 4.524, 6.146], [2.663, 0.251, 12.566], [9.377, 0.523, 6.7], [7.292, 7.122, 6.138], [1.704, 3.716, 6.251], [3.676, 7.601, 5.398], [1.979, 0.696, 6.27], [1.199, 8.682, 11.98], [5.987, 7.15, 12.401], [3.804, 6.419, 7.578], [4.608, 0.813, 9.211], [4.602, 2.024, 12.78], [6.772, 4.983, 11.206], [8.884, 2.026, 6.247], [8.414, 7.812, 9.115], [9.402, 3.874, 8.157], [4.685, 5.792, 8.769], [0.396, 0.261, 6.122], [1.596, 3.257, 10.337], [3.227, 2.776, 12.3], [2.661, 4.949, 5.688], [9.754, 5.168, 9.062], [0.123, 4.007, 5.889], [0.448, 2.186, 12.486], [9.376, 1.741, 12.244], [1.34, 4.563, 12.57], [7.701, 7.332, 10.481], [7.172, 8.71, 6.57], [6.873, 3.442, 11.588], [5.821, 3.115, 12.791], [8.358, 9.813, 6.201], [4.127, 9.036, 6.077], [3.829, 6.07, 5.995], [2.122, 2.226, 5.694], [4.544, 7.066, 11.682], [5.845, 1.043, 10.258], [5.762, 9.239, 5.904], [9.369, 9.009, 9.628], [7.605, 1.631, 18.284], [7.208, 2.899, 19.758], [2.204, 4.476, 19.76], [3.862, 9.385, 24.068], [0.36, 5.504, 25.548], [2.109, 1.549, 25.171], [3.86, 8.311, 20.223], [7.357, 4.141, 24.078], [5.687, 5.695, 21.397], [2.11, 6.801, 25.176], [9.1, 5.551, 23.596], [7.362, 7.949, 25.602], [9.098, 0.3, 23.584], [0.36, 7.947, 25.598], [3.815, 9.609, 21.985], [0.359, 4.138, 24.073], [7.404, 9.683, 21.896], [0.459, 1.684, 21.677], [7.275, 1.665, 21.503], [5.612, 8.271, 23.787], [7.422, 4.413, 21.703], [2.108, 5.55, 23.592], [0.308, 6.979, 21.614], [0.358, 8.416, 20.072], [7.357, 2.696, 25.6], [7.359, 9.387, 24.068], [9.106, 3.025, 23.784], [9.081, 5.848, 21.432], [9.109, 8.271, 23.784], [0.358, 9.386, 24.069], [7.354, 0.254, 25.542], [0.461, 4.372, 21.933], [7.277, 8.493, 20.164], [7.289, 6.958, 21.65], [9.105, 1.55, 25.17], [5.608, 3.024, 23.786], [2.11, 0.443, 21.509], [5.611, 5.553, 23.594], [3.782, 1.654, 21.715], [5.428, 4.374, 19.744], [0.455, 3.146, 20.184], [1.646, 1.598, 15.745], [3.861, 0.251, 25.541], [2.111, 3.021, 23.781], [0.36, 2.694, 25.593], [9.104, 0.669, 21.506], [5.607, 0.301, 23.582], [3.86, 7.946, 25.598], [3.954, 6.877, 21.645], [2.11, 8.271, 23.784], [2.548, 4.083, 15.076], [5.611, 6.8, 25.18], [5.462, 9.56, 20.102], [2.066, 6.12, 18.116], [5.607, 1.547, 25.171], [3.565, 2.4, 17.731], [3.826, 4.361, 21.873], [0.351, 0.254, 25.54], [5.539, 0.549, 21.47], [9.095, 9.909, 19.851], [2.11, 5.721, 21.528], [5.425, 1.866, 19.842], [2.167, 1.802, 19.794], [8.953, 7.27, 19.82], [7.356, 5.504, 25.558], [9.108, 6.801, 25.18], [3.856, 2.693, 25.6], [3.86, 4.138, 24.075], [2.106, 0.298, 23.588], [2.892, 6.79, 15.65], [3.859, 5.503, 25.55], [5.679, 6.952, 19.627], [2.179, 9.51, 20.066], [0.145, 3.153, 16.013], [9.855, 5.041, 12.712], [0.674, 6.751, 13.66], [4.31, 1.585, 14.334], [0.41, 2.532, 17.979], [8.212, 6.9, 16.74], [2.098, 7.0, 19.975], [9.016, 9.419, 16.761], [9.895, 4.89, 19.756], [9.408, 1.426, 16.049], [3.833, 3.074, 20.14], [2.72, 0.326, 14.57], [9.182, 2.268, 20.113], [8.724, 10.269, 14.915], [2.412, 5.761, 13.979], [5.805, 7.368, 16.634], [4.039, 8.234, 16.386], [7.638, 4.854, 18.542], [9.867, 4.059, 14.47], [0.61, 10.345, 18.252], [0.44, 5.018, 17.073], [5.875, 5.663, 17.898], [3.825, 5.206, 17.651], [4.066, 3.651, 16.278], [9.345, 5.991, 18.083], [3.858, 8.504, 11.911], [3.514, 10.148, 16.33], [7.113, 8.881, 18.227], [3.355, 7.828, 18.17], [9.221, 0.565, 17.976], [5.902, 4.244, 16.389], [9.708, 8.984, 13.786], [0.292, 9.658, 21.88], [0.406, 7.353, 18.215], [1.992, 1.157, 17.771]]}, "structure_after_r2SCAN": {"cell_angstrom": [10.5, 10.5, 31.0], "elements": "O O Si O O O O Si O O O Si O O O Si O Si Si O O O O O O O Si O Si Si O O O Si O O Si O Si O Si O O O O Si O O Si O Si O O O O Si O O Si O O Si Si O O Si Si O Si Si O O O Hf O Hf O Hf Hf Hf Hf Hf O O O O O Hf O O O O O O O Hf O Hf O Hf O Hf O O Hf O Hf O Hf O O O Hf O O O O Hf O O O O O Hf O Hf Hf O O O Hf O Hf O O O O Hf O Hf O O O O O Sn Sn O O O O O O O O Sn Sn O Sn Sn O Sn O O O O Sn O Sn Sn O O O O Sn O O O O Sn", "tags": "011101100111100111110100110110010101000001100110000011000111101100001101111222121222221211121211222122211122121111222122121211211211111122222121111111111111111111111111111111111111", "positions_angstrom": [[8.967, 6.445, 8.44], [7.127, 8.772, 15.06], [1.682, 2.945, 11.831], [4.844, 6.816, 10.02], [9.405, 0.626, 8.327], [8.445, 3.066, 11.954], [9.492, 5.03, 10.663], [9.169, 3.607, 6.572], [5.308, 5.463, 5.613], [5.241, 0.826, 11.721], [8.355, 6.168, 12.899], [7.303, 6.401, 11.706], [3.637, 5.87, 12.275], [7.286, 8.563, 8.204], [1.901, 3.538, 7.854], [7.85, 7.866, 16.29], [6.449, 2.541, 10.196], [2.026, 4.334, 9.213], [8.807, 0.001, 9.674], [2.672, 9.584, 9.909], [4.008, 9.13, 7.693], [3.613, 4.695, 9.402], [6.119, 5.39, 8.045], [0.86, 5.498, 9.114], [7.174, 0.092, 9.896], [1.62, 8.931, 14.38], [3.455, 10.267, 8.689], [8.452, 0.904, 13.258], [2.584, 9.264, 11.467], [6.698, 5.622, 6.494], [3.082, 10.198, 5.531], [9.485, 0.834, 10.846], [2.336, 0.606, 7.865], [0.632, 8.228, 13.312], [7.866, 4.524, 6.146], [2.595, 0.124, 12.35], [9.377, 0.523, 6.7], [7.292, 7.122, 6.138], [1.704, 3.716, 6.251], [3.676, 7.601, 5.398], [1.979, 0.696, 6.27], [1.269, 8.388, 11.807], [5.986, 7.045, 12.404], [3.804, 6.419, 7.578], [4.608, 0.813, 9.211], [4.642, 2.028, 12.657], [6.807, 4.97, 11.08], [8.884, 2.026, 6.247], [8.414, 7.812, 9.115], [9.402, 3.874, 8.157], [4.685, 5.792, 8.769], [0.396, 0.261, 6.122], [1.562, 3.176, 10.259], [3.229, 2.659, 12.154], [2.661, 4.949, 5.688], [9.754, 5.168, 9.062], [0.123, 4.007, 5.889], [0.447, 2.049, 12.441], [9.348, 1.682, 12.192], [1.323, 4.423, 12.463], [7.702, 7.371, 10.499], [7.172, 8.71, 6.57], [6.892, 3.434, 11.48], [5.809, 3.154, 12.668], [8.358, 9.813, 6.201], [4.127, 9.036, 6.077], [3.829, 6.07, 5.995], [2.122, 2.226, 5.694], [4.576, 7.01, 11.623], [5.875, 1.012, 10.216], [5.762, 9.239, 5.904], [9.402, 8.984, 9.602], [7.745, 1.055, 17.778], [7.461, 2.31, 19.285], [2.493, 3.746, 19.532], [4.153, 8.768, 23.585], [0.652, 4.886, 25.065], [2.4, 0.931, 24.689], [4.148, 7.748, 19.747], [7.648, 3.524, 23.595], [5.953, 5.098, 20.935], [2.401, 6.183, 24.693], [9.391, 4.934, 23.114], [7.653, 7.331, 25.12], [9.389, -0.317, 23.102], [0.651, 7.329, 25.116], [4.096, 9.016, 21.49], [0.651, 3.52, 23.591], [7.7, 9.086, 21.423], [0.694, 1.106, 21.253], [7.578, 1.073, 20.995], [5.904, 7.653, 23.304], [7.729, 3.806, 21.16], [2.4, 4.933, 23.11], [0.663, 6.38, 21.074], [0.649, 7.838, 19.62], [7.648, 2.078, 25.118], [7.65, 8.77, 23.586], [9.397, 2.407, 23.302], [9.365, 5.238, 20.973], [9.4, 7.653, 23.301], [0.65, 8.768, 23.587], [7.645, -0.364, 25.06], [0.656, 3.825, 21.48], [7.545, 7.872, 19.725], [7.559, 6.354, 21.208], [9.396, 0.933, 24.688], [5.899, 2.407, 23.304], [2.366, -0.142, 21.056], [5.902, 4.935, 23.112], [4.053, 1.053, 21.278], [5.717, 3.78, 19.244], [0.703, 2.607, 19.786], [1.893, 1.326, 15.403], [4.152, -0.366, 25.058], [2.402, 2.404, 23.299], [0.651, 2.077, 25.111], [9.386, 0.048, 21.035], [5.898, -0.316, 23.1], [4.151, 7.328, 25.116], [4.206, 6.288, 21.168], [2.401, 7.654, 23.301], [2.631, 3.877, 14.817], [5.902, 6.182, 24.698], [5.766, 8.982, 19.64], [2.392, 6.019, 17.305], [5.899, 0.929, 24.688], [3.832, 1.892, 17.351], [4.216, 3.776, 21.431], [0.643, -0.364, 25.058], [5.821, -0.048, 21.01], [9.381, 9.29, 19.371], [2.421, 5.166, 21.01], [5.684, 1.292, 19.413], [2.401, 1.209, 19.4], [9.227, 6.665, 19.382], [7.648, 4.887, 25.076], [9.4, 6.184, 24.697], [4.148, 2.076, 25.118], [4.151, 3.52, 23.592], [2.398, -0.319, 23.106], [3.111, 6.669, 15.32], [4.151, 4.886, 25.067], [5.916, 6.365, 19.184], [2.426, 8.918, 19.608], [0.353, 2.828, 15.655], [9.851, 4.967, 12.686], [0.65, 6.568, 13.563], [4.354, 1.557, 14.199], [0.737, 2.264, 17.59], [8.696, 6.481, 16.157], [2.473, 6.382, 19.328], [9.195, 9.042, 16.3], [10.116, 4.296, 19.274], [9.675, 1.069, 15.728], [4.109, 2.483, 19.736], [2.85, -0.013, 14.283], [9.49, 1.535, 19.49], [8.731, 10.034, 14.611], [2.448, 5.566, 13.777], [6.18, 6.673, 16.129], [4.683, 7.898, 15.9], [7.904, 4.373, 17.981], [9.798, 3.763, 14.282], [0.855, 9.939, 17.733], [0.714, 4.7, 16.574], [6.054, 5.036, 17.46], [3.975, 4.732, 17.218], [4.206, 3.096, 15.806], [9.612, 5.512, 17.624], [3.913, 8.454, 11.912], [4.102, 9.715, 15.583], [7.38, 8.215, 17.781], [3.782, 7.607, 17.632], [9.45, 0.096, 17.632], [6.04, 3.664, 15.961], [9.668, 8.836, 13.356], [0.557, 9.066, 21.411], [0.629, 6.983, 17.727], [2.161, 0.827, 17.418]]}, "run_times": ["melt and quench of 2 cells with the learned potential PET-MAD, 64 runs (180 atoms): 2,368 to 6,278 s each on 4 vCPUs (AMD EPYC, Intel Xeon).", "r²SCAN relaxation, 126 runs (180 atoms): 95 to 953 s each on 16 vCPUs (AMD EPYC, Intel Xeon).", "HSE06 single point, 4 runs (180 atoms): 495 to 912 s each on 16 vCPUs (AMD EPYC, Intel Xeon)."]}